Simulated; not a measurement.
{"formula": "GaBF4", "space_group": "Pnma", "property": "large polarons", "method": {"name": "r²SCAN, by Fröhlich's model and Feynman's solution of it, from the band masses, the Born charges and the vibrations at Γ", "program": "dft", "known_error": "In our tests on six simple semiconductors and halides, the electrons' coupling lay within 20% of the value that follows from measurements in five (listed by Devreese, arXiv:cond-mat/0004497) and was half of it in CuCl (whose measured phonon we took from memory), and holes, edges of d or f bands and compounds of Pb, Bi or Po weren't tested."}, "notes": ["Masses are in electron masses, at the polar phonons' energy from each band edge, and α is the Fröhlich coupling. The model leaves out short-range forces, which can trap a carrier whatever its α.", "Here k is in the reciprocal vectors of the cell that is given.", "The remaining notes are on the crystal's structure and ground state.", "The gap of a halide in r²SCAN is typically 25 to 35% too narrow, by our tests."], "values": {"electron_frohlich_coupling": 8.22, "electron_polaron_binding_meV": null, "electron_polaron_mass_m_e": null, "hole_frohlich_coupling": 23.0, "hole_polaron_binding_meV": null, "hole_polaron_mass_m_e": null, "mean_longitudinal_polar_phonon_meV": 28}, "structure": {"cell": {"a": 8.698, "b": 5.434, "c": 7.098}, "sites": [["Ga", "4c", 0.1929, 0.25, 0.1842], ["B", "4c", 0.076, 0.25, 0.6778], ["F", "4c", 0.1923, 0.25, 0.5396], ["F", "4c", 0.4312, 0.25, 0.9039], ["F", "8d", 0.0943, 0.0388, 0.791]], "relaxed_in": "r²SCAN", "starting_structure": "a calculated one from the Alexandria database"}, "ground_state": {"method": "r²SCAN", "program": "dft", "energy_above_hull_meV_per_atom": 11, "magnetic_order": "none"}, "notes_on_the_results": {"notes": ["ε∞ is 2.39 and ε₀ is 18.6, and 1/ε∞ − 1/ε₀, as a mean over directions, is 0.364. The longitudinal polar modes that screen most lie between 19 and 138 meV. One mean stands for them only roughly.", "Electrons, at the zone-boundary point k = (0, 0.5, 0.5): the conductivity mass is 0.91, and α uses ⟨√m⟩² = 0.90, over 2 bands. Summed over the polar modes, α is 8.22, and with a mean phonon of 28 meV the length √(ħ/2mω) is 12.2 Å. The polaron is bound by 285 meV, and its mass is 34. The bands' mixing, which is left out, would make the polaron heavier. The polaron's binding and mass count as no value, since so strongly coupled a carrier may well trap itself and hop, which a large polaron's model doesn't describe.", "Holes, at a point near k = (0, 0.4, 0): the conductivity mass is 5.4, and α uses ⟨√m⟩² = 7.0. Summed over the polar modes, α is 23.02, and with a mean phonon of 28 meV the length √(ħ/2mω) is 4.4 Å. The polaron is bound by 1670 meV, and its mass is 41000. With the band's anisotropy, the coupling adds to the polaron's mass, to first order, as α = 30.64 would in a round band. By direction and band, the masses run from about 2.5 to 25 or more, so one mass stands for them only roughly. The polaron's binding and mass count as no value, since so strongly coupled a carrier may well trap itself and hop, which a large polaron's model doesn't describe. At the zone-boundary point k = (0, 0.5, 0.5) the valence bands are within 0.03 eV of this edge, which a parabola with that conductivity mass wouldn't be, so the holes' values are rough.", "Each band within 0.12 eV of an edge is calculated out to 0.4 Å⁻¹ from it, and interpolated smoothly between the calculated directions. The conductivity mass is from the carriers' mean squared speed in those bands, by Boltzmann's weights. Their kT is set to two fifths of the phonons' energy, so that a parabolic band's current would be carried at that energy.", "For the coupling and the range of masses, a band is taken as a parabola in each direction, which understates α and the polaron's mass where it flattens further out. Where it doesn't reach the phonons' energy, the parabola is fitted where it comes nearest to that, and is rough. In the coupling, a split-off band counts by its Boltzmann factor at 300 K, or is left out if it's over 0.04 eV away and flat in some direction. A polaron's mass is the conductivity mass times the factor that Feynman's whole solution gives for the ellipsoid that best fits its band."]}, "run_times": {"this_property": ["r²SCAN DFPT Γ-point phonons, permittivity and Born charges with their ground state (24 atoms, 36 k-points, further k-points of its own for the field's response): 47 s on 16 vCPUs (AMD EPYC).", "r²SCAN single point with band energies, 2 runs (24 atoms, 36 k-points): 7 s (bands at 56 k-points) and 15 s (bands at 98 k-points) on 16 vCPUs (AMD EPYC).", "Together these used 18 vCPU-minutes."]}}